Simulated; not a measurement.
{"formula": "BaAg2SiTe3Se", "space_group": "Cm", "property": "Pockels effect", "method": {"name": "r²SCAN perturbation theory for χ⁽²⁾, the Raman tensors and the Born charges, and r²SCAN+rVV10 finite displacements for the vibrations at Γ, in a clamped cell at 0 K and at low optical frequency", "program": "The DFT code, with our own scripts for combining those by Veithen, Gonze and Ghosez's formula", "known_error": "The error of these figures isn't known, since our tests against measurement counted no such run."}, "notes": ["A direction in square brackets is a lattice vector's.", "The values leave out spin–orbit coupling.", "The remaining notes are on the crystal's structure and ground state.", "r²SCAN+rVV10 puts Cu's and Ag's filled d levels too high, so such a compound's gap is typically 0.6 to 1.1 eV too narrow, and can close."], "caution": "Some of these results are doubtful; see the notes after them.", "structure": {"cell": {"a": 8.71, "b": 10.627, "c": 6.682, "beta": 129}, "sites": [["Ag", "4b", 0, 0.2455, 0], ["Ba", "2a", 0.4704, 0, 0.4631], ["Si", "2a", 0.9923, 0, 0.5172], ["Te", "2a", 0.6442, 0, 0.1039], ["Te", "4b", 0.1497, 0.1951, 0.5064], ["Se", "2a", 0.0096, 0, 0.8706]], "relaxed_in": "r²SCAN+rVV10", "starting_structure": "a calculated one from the Open Quantum Materials Database"}, "values": {"largest_r_pm_per_V": null, "largest_n3r_pm_per_V": null, "largest_n3r_over_the_permittivity_along_the_field_pm_per_V": null}, "ground_state": {"method": "r²SCAN+rVV10", "program": "dft", "energy_above_hull_meV_per_atom": 38, "magnetic_order": "none"}, "notes_on_the_results": {"notes": ["This run failed a check, so its figures are only in these notes, as calculated, and aren't given as values. In r²SCAN+rVV10 the least direct gap is only 0.54 eV, under our limit of 0.7 eV, below which a response of third order depends strongly on the gap, and may not be converged.", "The electrons' response keeps r²SCAN's own gap, which is about 0.6 eV on its k-mesh, though a mesh can miss the band edges. The cell is clamped, as above its acoustic resonances, so the part that a piezoelectric strain adds is left out.", "r in pm/V, with its electrons' and its ions' parts in brackets, and x along a, y along b and z normal to both: r₅₃ = +3.27 (+2.31, +0.97), r₄₂ = −2.61 (+0.05, −2.66), r₃₁ = +2.10 (+1.88, +0.22), r₂₁ = −1.66 (−0.58, −1.09), r₆₂ = −1.12 (−0.74, −0.39), r₁₃ = +0.50 (+0.22, +0.29), and the other independent entries are smaller.", "The largest coefficient for any polarisation of the light and direction of the field is 3.82 pm/V, for light polarised along [101] and a field at θ = 25° from z and φ = 0° from x. The clamped permittivity along that field is 12.5.", "Of that coefficient, taken as positive, the electrons give +2.82 pm/V and the ions +1.00. The ions' largest parts come from the vibrations at 148 cm⁻¹ (+0.59 pm/V, with its kinetic energy 64% on Te and 32% on Ag), 97 cm⁻¹ (+0.35 pm/V, with 43% on Ba, 38% on Te and 13% on Se) and 77 cm⁻¹ (−0.14 pm/V, with 38% on Ba, 29% on Se, 17% on Te and 12% on Ag).", "The electrons' refractive index n at low frequency is 2.595 for light polarised at θ = 83° from z and φ = 180° from x; 2.883 at θ = 7° from z and φ = 0° from x; 2.927 along b (x lies along a, and z is normal to a and b). A field E changes the refractive index n by −n³rE/2.", "The product n³r reaches 82.8 pm/V, for about the same light and field as r.", "The ratio of n³r to the clamped permittivity along the field reaches 6.71 pm/V, for light polarised at θ = 35° from z and φ = 0° from x, and a field at θ = 39° from z and φ = 0° from x. There n is 2.812, the clamped permittivity is 12.1, and r is 3.66 pm/V, of which the electrons give +2.79 pm/V and the ions +0.87. The ions' largest parts come from the vibrations at 148 cm⁻¹ (+0.52 pm/V, with its kinetic energy 64% on Te and 32% on Ag) and 97 cm⁻¹ (+0.24 pm/V, with 43% on Ba, 38% on Te and 13% on Se)."]}, "run_times": {"this_property": ["r²SCAN DFPT Raman tensors and χ⁽²⁾ with their ground state (8 atoms, 4×4×4 k-mesh, 6×6×6 k-mesh for the density and further k-points of its own for the field's response): 59 min on 16 vCPUs (Intel Xeon).", "r²SCAN+rVV10 finite-difference Γ-point phonons with their ground state, 2 runs (8 atoms): 6.3 min (168 k-points) and 17 min (648 k-points) on 16 vCPUs (Intel Xeon).", "r²SCAN DFPT permittivity and Born charges with their ground state (8 atoms, 168 k-points, further k-points of its own for the field's response): 3.7 min on 16 vCPUs (Intel Xeon).", "Together these used 23 vCPU-hours."]}}